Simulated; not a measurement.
{"formula": "Ba2InO3F", "space_group": "P4/nmm", "property": "point defect", "of": {"defect": "F on O's site", "site": ["O", "2c", 0.25, 0.25, 0.9179]}, "method": {"name": "r²SCAN supercell at one k-point, searched from several starting structures in PBEsol, relaxed in VASP, given its energies by single points in our DFT code, corrected for its size, and set against HSE06's band edges", "program": "VASP 6.6.1 for the supercells' structures, with our DFT code for their energies, our DFT code for the band edges and the permittivity, and pydefect 0.10.1 for the correction", "known_error": "This sort of defect wasn't checked systematically, but donors' levels deeper than 0.1 eV were 0.4 eV from measured ones on average, and anion vacancies' 0.6 eV; formation energies were 0.5 eV off for Schottky and Frenkel pairs, nearly all in halides, and a like calculation of neutral oxygen vacancies was 0.8 eV off. All those tests but the oxygen vacancies' had VASP's energies for the supercells, and not our DFT code's. The cells weren't relaxed again in our DFT code, which would usually change the energies only slightly."}, "notes": ["The remaining notes are on the crystal's structure and ground state.", "The gap in r²SCAN is typically 20 to 30% too narrow, by our tests."], "caution": "Some of these results are doubtful; see the notes after them.", "structure": {"origin_choice": 2, "cell": {"a": 4.178, "c": 13.923}, "sites": [["Ba", "2c", 0.25, 0.25, 0.1021], ["Ba", "2c", 0.25, 0.25, 0.3801], ["In", "2c", 0.25, 0.25, 0.7663], ["O", "2c", 0.25, 0.25, 0.9179], ["O", "4f", 0.75, 0.25, 0.2591], ["F", "2c", 0.25, 0.25, 0.5743]], "relaxed_in": "r²SCAN", "starting_structure": "a calculated one from the Materials Project"}, "values": {"host_band_gap_eV": 3.62, "stable_charges": [1, -1], "further_charges_may_be_stable": true, "transition_levels": [{"charges": "+1/-1", "above_valence_band_eV": 3.11, "below_conduction_band_eV": 0.51}], "formation_energy_with_fermi_level_at_valence_band_top_eV": {"+1": -1.74, "-1": 4.49}, "formation_energy_with_fermi_level_in_mid_gap_eV": 0.07, "growth_for_these_energies": {"favours_the_defect": "most", "chemical_potentials_from_elements_at_0_K_eV": {"F": -4.9, "O": -3.09}, "in_equilibrium_with": ["elemental In", "solid BaF₂ from the Materials Project"]}, "opposite_growth": {"chemical_potentials_from_elements_at_0_K_eV": {"F": -4.2, "O": -1.1}, "in_equilibrium_with": ["O₂ gas at 1000 K and 1 bar", "solid Ba₃In₂O₆ from the Materials Project", "solid BaO from the Materials Project"], "adds_to_formation_energy_eV": 1.3}}, "ground_state": {"method": "r²SCAN", "program": "our DFT code", "energy_above_hull_meV_per_atom": 0, "magnetic_order": "none"}, "notes_on_the_results": {"notes": ["Charges from +1 to −1 were calculated, in a supercell of 112 atoms whose images lie 11.8 Å apart. There, at one mean-value k-point, away from Γ, VASP relaxed ten defect structures with PBEsol, and then, with r²SCAN, the best at each charge that the defect held. A relaxation stops, often at its first step in the second functional, once it is predicted to gain under 4 meV more in the first or 8 meV in the second, and that gain is counted. One that runs out of steps may have up to 50 meV left. The size correction (after Kumagai and Oba) uses a static permittivity of 15 to 23 by axis. Of two sites it is on the one that is lowest at a charge of +1, by 0.31 eV in PBEsol. Its other charges were started only there, and on another site its levels may differ.", "Aligned by the mean electrostatic potential, HSE06's valence-band top lies 0.61 eV below r²SCAN's, and its conduction-band bottom 0.21 eV above r²SCAN's, whose gap is 2.80 eV with the supercell's settings. Unless it is said below, a deep level stays put while those edges move, so its depth changes by that edge's shift.", "The formation energies and levels are from single points in our DFT code with r²SCAN, at the same k-point, on the structures that VASP relaxed: the perfect cell's and the defect's at charges of +1, 0 and −1. The elements' energies are our DFT code's too, as the chemical potentials are. The structures, the spins, the orbitals that decide which states count and the trapped electron's binding are VASP's. So are r²SCAN's own gap and band edges above.", "The level (+1/−1) is where those two charges cross, but the charge 0 may be stable between them, since the search for a trapped electron found only one that has at most a quarter of its orbital on any one atom, and whose depth this method can't give. The charge of −1 may not be stable at all, since the state at a charge of 0 may lie lower.", "At a charge of +1, it has 1 In at 2.26 Å and 5 Ba at 2.72 to 3.04 Å, where O had 1 In at 2.11 Å and 5 Ba at 2.56 to 2.97 Å. At a charge of −1, it has 4 Ba at 2.52 to 2.61 Å and 3 O at 2.81 to 2.85 Å, where O had 1 In at 2.11 Å and 5 Ba at 2.56 to 2.97 Å (of which 2 Ba are now 4.97 Å away and 1 In is now 3.34 Å away), and lies 2.3 Å off the site.", "At a charge of −1 the extra electrons spread widely from each of the search's usual starting structures that settled in PBEsol, whose conduction band lies too low. So three distorted starting structures were relaxed again at a k-point where that band lies 0.98 eV higher. The lowest structure that kept those electrons localised was relaxed in r²SCAN at the usual k-point, and kept them there too.", "These further numbers aren't settled. A state at a charge of 0 isn't counted, since a carrier might trap itself more deeply. If it is counted, then by r²SCAN's own states, at +1, 0 and −1, (+1/0) lies 0.25 eV inside the conduction band. At a charge of 0 the search for a trapped electron found one that is bound by 0.12 eV, but only 16% of it lies on its leading atom. The distortion that traps the electron costs 0.54 eV, so that its light would peak at 2.97 eV.", "F₂ and O₂ are taken as no richer than at 1000 K and 1 bar, and all else is at 0 K. With the Fermi level less than 1.74 eV above the valence-band top its energy is below zero, so it would form until it had pushed the Fermi level back.", "At a charge of −1 it has moved so far that it is really an interstitial beside a vacancy. Only the nearest neighbours are listed, so longer bonds may be left out. HSE06 often makes so wide a gap too narrow, by a few tenths of an eV or, in the widest, by over 2 eV, so levels may lie further from one edge or both than is given, and one just inside the true gap may be missed. The edges' error also passes into the formation energies of charged states, and of those with a shallow or localised carrier."]}, "run_times": {"this_property": ["Our DFT code, r²SCAN single point (14 atoms, 36 k-points): 6 s on 4 vCPUs (AMD EPYC).", "Our DFT code, HSE06 single point with band energies (14 atoms, 36 k-points, bands at 1 k-point): 43 s on 16 vCPUs (AMD EPYC).", "Our DFT code, r²SCAN single point with band energies (14 atoms, 147 k-points, bands at 4 k-points): 11 s on 4 vCPUs (AMD EPYC).", "Our DFT code, r²SCAN DFPT Γ-point phonons, permittivity and Born charges with their ground state (14 atoms, 36 k-points, further k-points of its own for the field's response): 23 s on 16 vCPUs (AMD EPYC).", "pydefect, finite-size charge corrections, 13 runs: 2 to 5 s each on 4 vCPUs (AMD EPYC), summing to 36 s.", "Our DFT code, r²SCAN single point, 4 runs (112 atoms, 1 k-point): from 96 s (charged cell) to 5.5 min (spin-polarised) on 4 vCPUs (Intel Xeon), summing to 12 min.", "Its runs, timed or not, include those on the perfect crystal, and any on an element, but not those behind its hull of competing phases."]}}